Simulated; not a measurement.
{"formula": "Hf2CBrCl", "space_group": "P3m1", "property": "relaxed structure and formation energy", "method": {"name": "r²SCAN+rVV10", "program": "dft", "known_error": "On layered crystals in our tests, it missed measured formation enthalpies by 0.08 eV per atom and volumes by 1.9% on average. Its competing phases and elements may have used any of our builds. Put on one zero, their energies agreed within 0.13 meV per atom in nine of ten, but about one magnetic run in fifty ended in another state."}, "notes": ["The values with spin–orbit coupling rest on a further run, with no atom moved. All the others leave it out.", "The hull is built from a list of measured and predicted phases of these elements, in the same method. Most of those were relaxed by a learned potential and then loosely by DFT, which in a few left the potential's cell as it was.", "In our tests the cohesive energies of 22 transition metals missed by 0.4 eV per atom on average, and a compound carries its elements' errors in proportion.", "The states at the Fermi level are averaged over about 0.1 eV.", "A label such as Hf1 counts that element's sites, in the structure's order.", "Our list of phases has no other structure of this formula, so none was compared."], "values": {"formation_energy_eV_per_atom": -1.558, "energy_above_hull_meV_per_atom": 3, "cohesive_energy_eV_per_atom": 6.33, "band_gap_eV": 0.0, "states_at_fermi_level_per_eV_per_atom": 0.21, "unenhanced_sommerfeld_coefficient_mJ_per_K2_per_mol_of_atoms": 0.49, "density_g_per_cm3": 8.67, "volume_Å3_per_atom": 18.55, "magnetic_order": "none", "formation_energy_with_spin_orbit_eV_per_atom": -1.553, "band_gap_with_spin_orbit_eV": 0.0, "states_at_fermi_level_with_spin_orbit_per_eV_per_atom": 0.2, "dimensions_of_bonding": 2, "is_polar": true, "nearest_neighbours_Å": {"Hf–C": 2.28, "Hf–Cl": 2.65, "Hf–Br": 2.77}, "neighbours": {"Hf1": "3 C at 2.28 Å, 3 Cl at 2.65 Å and 3 Hf at 3.04 Å [HfC₃Cl₃ octahedron, angles 80 to 97°]", "Hf2": "3 C at 2.29 Å, 3 Br at 2.77 Å and 3 Hf at 3.04 Å [HfC₃Br₃ octahedron, angles 76 to 97°]", "C": "6 Hf (3 at 2.28 and 3 at 2.29 Å)", "Br": "3 Hf at 2.77 Å", "Cl": "3 Hf at 2.65 Å"}, "lowest_mixture_of_other_formulas": [{"formula": "Hf2CBr2", "space_group": "P-3m1", "share_of_atoms": 0.5, "formation_energy_eV_per_atom": -1.392, "structure_is_from": "Alexandria"}, {"formula": "Hf2CCl2", "space_group": "P-3m1", "share_of_atoms": 0.5, "formation_energy_eV_per_atom": -1.73, "structure_is_by_analogy": true}], "energy_above_that_mixture_meV_per_atom": 3}, "structure": {"cell": {"a": 3.418, "c": 9.17}, "sites": [["Hf", "1a", 0, 0, 0], ["Hf", "1b", "1/3", "2/3", 0.2515], ["C", "1c", "2/3", "1/3", 0.1251], ["Br", "1a", 0, 0, 0.4628], ["Cl", "1b", "1/3", "2/3", 0.8071]], "relaxed_in": "r²SCAN+rVV10", "before_relaxation": {"source": "a calculated one from the Open Quantum Materials Database", "space_group": "P3m1", "cell": {"a": 3.434, "c": 9.931}, "sites": [["Hf", "1a", 0, 0, 0], ["Hf", "1b", "1/3", "2/3", 0.2333], ["C", "1c", "2/3", "1/3", 0.1166], ["Br", "1a", 0, 0, 0.4299], ["Cl", "1b", "1/3", "2/3", 0.8214]]}}, "notes_on_the_results": {"notes": ["DFT reaches this structure both by itself and after a learned potential has taken the relaxation's first steps. No distortion of lower symmetry was looked for, except any that an order of spins or orbitals brings, so the crystal may be unstable against one.", "Through its 3 C and 3 Cl, Hf1 shares edges with 9 Hf, and corners with 3 Hf (Hf–C–Hf 180°). Through its 3 C and 3 Br, Hf2 shares edges with 9 Hf, and corners with 3 Hf (Hf–C–Hf 180°).", "The strongest bonds, judged by their lengths, form layers, and the shortest contact between those is Br–Cl at 3.72 Å.", "The formation energy is relative to hcp Hf, graphite, solid Br₂ and Cl₂ molecules.", "The relaxed crystal is itself among the listed phases, one from OQMD.", "No lower state came from starting with parallel or opposed spins.", "It has no gap, as the valence and conduction bands overlap, by at least 0.65 eV.", "With spin–orbit coupling it has no gap, as the valence and conduction bands overlap by at least 0.66 eV. Without it there is none, as they overlap by at least 0.65 eV. The two overlaps come from different k-points, so a change in them needn't all be the coupling's."]}, "run_times": {"relaxation_and_ground_state": ["The learned potential PET-MAD, first guess at the structure, which DFT may not use (5 atoms): 16 s on 4 vCPUs (AMD EPYC).", "r²SCAN+rVV10 single point, 8 runs: from 10 s (5 atoms, 400 k-points, light settings) to 25 s (5 atoms, 400 k-points, spin-polarised, light settings) on 4 vCPUs (Intel Xeon), summing to 2.1 min.", "r²SCAN+rVV10 single point, 2 runs (10 atoms, 200 k-points, spin-polarised, light settings): 10 to 12 s each on 16 vCPUs (Intel Xeon).", "r²SCAN+rVV10 relaxation, 3 runs (5 atoms): from 15 s (192 k-points, 6 steps) to 43 s (484 k-points, 7 steps) on 4 vCPUs (Intel Xeon), summing to 74 s.", "r²SCAN+rVV10 relaxation (5 atoms, 1,125 k-points, 4 steps): 18 s on 16 vCPUs (Intel Xeon).", "r²SCAN+rVV10 single point with band energies, 2 runs (5 atoms, 576 k-points): 10 s (bands at 267 k-points) and 17 s (bands at 847 k-points) on 16 vCPUs (Intel Xeon).", "r²SCAN+rVV10 single point with band energies (5 atoms, 576 k-points, bands at 23 k-points): 16 s on 4 vCPUs (Intel Xeon).", "r²SCAN+rVV10 single point with density of states (5 atoms, 243 k-points, 1,944-point k-mesh for the density of states): 16 s on 4 vCPUs (Intel Xeon).", "r²SCAN+rVV10+SOC single point with density of states (5 atoms, 243 k-points, 1,944-point k-mesh for the density of states): 27 s on 16 vCPUs (Intel Xeon).", "r²SCAN+rVV10+SOC single point with band energies (5 atoms, 243 k-points, bands at 10 k-points): 22 s on 4 vCPUs (Intel Xeon).", "Together these used 43 vCPU-minutes."]}}